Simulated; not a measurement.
{"formula": "BaNiCuP2", "space_group": "I-4m2", "property": "optical response and colour of a metal", "method": {"name": "r²SCAN", "program": "dft", "known_error": "In our tests on 21 metals, its reflectance near 633 nm missed the measured one by 4 percentage points in the median, but by 19 to 28 in copper, TiN and AuAl₂, and in an earlier test by 38 in VN."}, "notes": ["The spectrum is that of independent particles, without local fields or spin–orbit coupling. The free electrons' damping isn't calculated, but taken as 0.1 eV. The transitions between bands are smeared by 0.1 eV, and their lifetimes, which would smooth peaks and dips, are left out.", "A reflectance is a flat surface's at normal incidence, and the colour is that of its mirror reflection in daylight. They and ε are means over polarisations. The film is free-standing and has that mean ε, and the sunlight is AM1.5G. The sphere is far smaller than the wavelength, and a value for a range is a mean over photon energy. The dip is the lowest clear local minimum from 390 to 750 nm, and its place is only rough.", "r²SCAN puts the filled d bands of Cu too high, so any transitions from them begin too low, in a true metal by some tenths of an eV.", "The lowest plasmon is taken as the first energy at which ε₁ rises through zero with an ε₂ under 2, or under 5 if that zero is sharp. The strongest peak of energy loss can lie far higher. Over 8 eV ε₁ often grazes zero, so the plasmon can be many eV wide, and another zero could have counted. Its energy hasn't been tested against measurement."], "values": {"unscreened_plasma_energy_of_free_electrons_eV": 4.44, "least_unscreened_plasma_energy_over_polarisations_eV": 2.96, "polarisation_of_plasmon_and_onset": "across c", "lowest_plasmon_eV": 13.07, "interband_onset_eV": null, "reflectance_percent": {"450 nm": 26, "550 nm": 29, "633 nm": 29, "650 nm": 32}, "permittivity_at_633_nm": {"ε1": 0.98, "ε2": 5.0}, "dip_in_reflectance": {"wavelength_nm": 470, "reflectance_percent": 26}, "interband_ε2": {"0.5 eV": 48, "0.75 eV": 26, "1 eV": 14, "1.25 eV": 7.8, "1.5 eV": 5.7, "2 eV": 4.9, "3 eV": 5.6, "5 eV": 8.7}, "colour_CIELAB": {"L*": 60, "a*": 0, "b*": 3, "C*": 3}, "sunlight_absorbed_by_an_opaque_piece_percent": 49, "daylight_through_a_10_nm_film_percent": 56, "width_of_hyperbolic_range_eV": 0.0, "absorption_of_a_small_sphere_in_water_um2_per_um3": {"400 to 700 nm": 22, "700 to 1350 nm": 15}, "mean_interband_ε2_from_800_to_2500_nm": 18}, "structure": {"cell": {"a": 3.976, "c": 11.908}, "sites": [["Ba", "2a", 0, 0, 0], ["Ni", "2c", 0, 0.5, 0.25], ["Cu", "2d", 0, 0.5, 0.75], ["P", "4e", 0, 0, 0.3443]], "relaxed_in": "r²SCAN", "starting_structure": "a calculated one from the Alexandria database"}, "ground_state": {"method": "r²SCAN", "program": "dft", "energy_above_hull_meV_per_atom": 35, "magnetic_order": "none"}, "notes_on_the_results": {"notes": ["The free electrons' plasma energy is 4.44 eV (5.0 across c and 3.0 along c). The plasmon is given for light polarised across c, where the crystal conducts best. That polarisation's ε₁ first rises through zero at 1.78 eV, but with an ε₂ of 5.0 that is too damped to count as a plasmon. With such a loss a zero counts only if its width is under a fifth of its energy, and this one's width is 0.70 eV. The lowest zero that is sharp, or has little loss, is the plasmon at 13.07 eV.", "Up to 8 eV, the mean ε₂ of the transitions between bands has a local peak of 9.0 at 4.6 eV. For light polarised across c, the ε₂ of the transitions between bands is already over 1 at 0.3 eV, the lowest energy that is looked at, so no onset is given. A clear window, in which it stays under 1 just above the plasmon, is looked for only where the plasmon lies under 5 eV.", "At 633 nm, by axis, ε is 1.9 + 5.9i across c and −0.78 + 3.3i along c. Depending on the polarisation, it reflects 28% across c and 32% along c, a contrast of 3 points by the unrounded values.", "Between 0.5 and 5 eV, a small sphere of it in water absorbs with its most prominent peak at 1.78 eV, where its cross-section for each volume is 34 μm² per μm³ and ε is −3.7 + 3.8i for the polarisation that absorbs most. By 5 eV that cross-section has risen further, to 49. The sphere's plasmon needs ε₁ near −3.5 and a small ε₂.", "From 5.05 eV to 5.74 eV, ε₁ is negative for one polarisation and positive for another, and that is the widest of several such stretches. But to count as hyperbolic it has to be larger in size than ε₂ in both, and no such range is 0.05 eV wide. Within that stretch it comes nearest at 5.28 eV, where ε is −0.54 + 6.8i across c and 0.76 + 9.2i along c."]}, "run_times": {"this_property": ["r²SCAN single point with independent-particle optics (5 atoms, 800 k-points, 400-point k-mesh for the optics, 68 bands, k·p interpolation between the k-points): 42 s on 4 vCPUs (AMD EPYC)."]}}